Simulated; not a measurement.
{"formula": "Fe2ScTiO6", "space_group": "R3", "property": "refractive index and optical absorption", "method": {"name": "r²SCAN+U by independent particles, moved to HSE06's gap, without excitons, local fields, phonons or spin–orbit coupling", "program": "dft", "known_error": "We have no test on magnets, and in our tests on 54 other crystals with direct gaps over 1.2 eV, it missed the refractive index measured below the gap by 3% on average."}, "notes": ["In a magnet one shift for all transitions is crude, and those within an ion's own shell, which colour many such crystals, are missing.", "The onsets share the error of HSE06's gap. In our tests on 44 magnetic insulators of 3d metals, HSE06 missed the measured gap, mostly an edge of absorption, by 0.7 eV on average, and was usually too wide.", "Coordinates of k are in the reciprocal axes of the conventional cell.", "The remaining notes are on the crystal's structure and ground state.", "In our tests on oxides, the gap in r²SCAN with a U missed measured ones by 0.5 eV on average, and was about as often too wide as too narrow.", "r²SCAN+U can choose the wrong magnetic order, or give one to a crystal that really has none."], "values": {"refractive_index_at_long_wavelengths": 2.3, "electronic_permittivity": 5.3, "refractive_index_at_589_nm": 2.48, "refractive_index_at_589_nm_by_polarisation": {"across c": 2.5, "along c": 2.44}, "birefringence_at_long_wavelengths": 0.04, "birefringence_at_589_nm": 0.057, "abbe_number": null, "onset_of_direct_absorption_at_1_per_μm_eV": 2.55, "onset_above_band_gap_eV": 1.02, "onset_of_direct_absorption_at_10_per_μm_eV": 3.0, "direct_absorption_at_589_nm_per_μm": 0, "efficiency_of_an_ideal_solar_cell_0.5_μm_thick_by_direct_absorption_percent": 6.1}, "structure": {"cell": {"a": 5.182, "c": 13.82}, "sites": [["Fe", "3a", 0, 0, 0], ["Fe", "3a", 0, 0, 0.4952], ["Sc", "3a", 0, 0, 0.706], ["Ti", "3a", 0, 0, 0.2069], ["O", "9b", 0.0146, 0.3362, 0.2697], ["O", "9b", 0.0487, 0.6751, 0.7713]], "relaxed_in": "r²SCAN+U (U = 2.5 eV on Fe and 1.4 eV on Ti)", "starting_structure": "a calculated one from the Alexandria database"}, "ground_state": {"method": "r²SCAN+U", "program": "dft", "energy_above_hull_meV_per_atom": 41, "magnetic_order": "ferrimagnetic"}, "notes_on_the_results": {"notes": ["Every transition is moved up by 0.65 eV, which makes the least direct gap 2.55 eV, as in HSE06. The band gap in HSE06 is 1.53 eV, and without a phonon or the flip of a spin nothing is absorbed between the two.", "The transition across r²SCAN+U's least direct gap, at a point near k = (0.41, 0.18, 0.39), is weak: its Kane energy 2|p|²/m is 0.03 eV, as a mean over polarisations (0.05 across c and 0.00 along c). No transition at that point up to 3.0 eV higher has a mean Kane energy of 1 eV.", "The polarisations' onsets lie close together: their spread, from where one reaches 1 per μm to where all do, is 0.01 eV.", "Up to 10 eV, the mean ε₂, smoothed by 0.1 eV, has peaks of 3.1 at 3.3 eV, 4.6 at 4.6 eV, 5.2 at 5.8 eV and 5.6 at 8.1 eV.", "The mean index rises by 0.3748 from 656 to 486 nm, for an Abbe number of 3.9, which doesn't count, since the crystal absorbs at or near those wavelengths.", "Sunlight (AM1.5G) offers 27.9 mA/cm² above the band gap of 1.53 eV, of which a film 500 nm thick on a mirror, with no reflection at its front, absorbs 5.6 by direct transitions. With only the radiative loss of a perfect absorber with that gap, a film's efficiency would be 6.1%."]}, "run_times": {"this_property": ["HSE06 single point with band energies (10 atoms, 4×4×4 k-mesh, bands at 2 k-points, spin-polarised): 25 s on 16 vCPUs (AMD EPYC).", "r²SCAN+U single point with independent-particle optics (10 atoms, 7×7×7 k-mesh, 92 bands, k·p interpolation between the k-points, spin-polarised): 2.1 min on 4 vCPUs (AMD EPYC).", "r²SCAN+U single point with independent-particle optics (10 atoms, 7×7×7 k-mesh, 1 k-point for the optics, 34 empty bands, spin-polarised): 95 s on 4 vCPUs (AMD EPYC).", "Together these used 22 vCPU-minutes."]}}